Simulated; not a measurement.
{"formula": "ScZr2Mn", "space_group": "I4/mmm", "property": "magnetic ground state among collinear orders", "method": {"name": "r²SCAN", "program": "dft", "known_error": "On metals of V to Ni other than oxides and halides in our tests, it told rightly whether a magnet has a net moment or is an antiferromagnet in 82 of 96, made strong magnets' net moments 14% too large on average, and gave moments to 13 of 22 that have no magnetic order. Its competing phases and elements may have used any of our builds. Put on one zero, their energies agreed within 0.13 meV per atom in nine of ten, but about one magnetic run in fifty ended in another state."}, "notes": ["The moments are spins alone, and a site's is that within a sphere whose radius is about 0.4 of its atom's shortest bond.", "Plain r²SCAN's moments in the antiferromagnetic metals that we tested were about right where the measured ones are large, but 1 to 2 μB too high where those are about 2 μB or less. Plain r²SCAN also gives moments, small or large, to many metals that have no magnetic order."], "caution": "Some of these results are doubtful; see the notes after them.", "values": {"magnetic_order": "antiferromagnetic", "kind_of_order_is_decided_in_this_method": true, "net_moment_μB_per_formula_unit": 0.0, "site_moments_μB": {"Sc": [0.58, -0.58], "Mn": [4.0, -4.0]}, "list_of_orders": [{"order": "the ground state's order (spins opposed in none of the Mn–Mn pairs at 4.38 Å and all at 5.42 Å)", "energy_meV_per_magnetic_atom": -200}, {"order": "spins opposed in all of the Mn–Mn pairs at 4.38 Å and half at 5.42 Å", "energy_meV_per_magnetic_atom": -43}, {"order": "spins opposed in half of the Mn–Mn pairs at 4.38 Å and half at 5.42 Å", "energy_meV_per_magnetic_atom": -23}, {"order": "parallel spins", "energy_meV_per_magnetic_atom": 0}]}, "structure": {"cell": {"a": 4.384, "c": 8.88}, "sites": [["Sc", "2a", 0, 0, 0], ["Zr", "4d", 0, 0.5, 0.25], ["Mn", "2b", 0, 0, 0.5]], "relaxed_in": "r²SCAN", "starting_structure": "a calculated one from the Alexandria database"}, "ground_state": {"method": "r²SCAN", "program": "dft", "energy_above_hull_meV_per_atom": 103}, "notes_on_the_results": {"notes": ["By their coarse meshes of k-points, the list's energies can be several meV off.", "The crystal's relaxation moved far from the starting structure.", "The crystal's relaxation began in space group Immm with 4 atoms in the primitive cell, and ended within 0.03 Å of the higher symmetry of space group I4/mmm.", "Spins are parallel out to 4.38 Å, and opposed in all of the Mn–Mn pairs at 5.42 Å and in none at 6.20 Å. The spins form alternating (001) layers, 4.4 Å apart.", "This is the lowest state found from 21 collinear starts. The list's distances and energies, per Mn, are from rougher runs with fewer k-points, on one structure close to the final one. With the two compared states relaxed and with the full k-points, this state lies 80 meV per Mn below parallel spins."]}}